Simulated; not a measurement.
{"subject": "GaAs with Ge on 3.7% of the As sites (8.1×10²⁰ cm⁻³)", "series": ["Dopants on 3.7% of the As sites of GaAs (8.1×10²⁰ cm⁻³)", "Ge on As in GaAs"], "host": {"name": "GaAs", "space_group": "F-43m", "conventional_vectors_ang": {"a": [5.668, 0.0, 0.0], "b": [0.0, 5.668, 0.0], "c": [0.0, 0.0, 5.668]}, "about": "Its lattice was relaxed beforehand in our DFT code, with r²SCAN.", "conduction_edge_at": "Γ", "valence_edge_at": "Γ"}, "cell": {"about": "One neutral dopant in a periodic cell with the undoped lattice, so the dopants form an ordered array, all of them substitutional, with no pairs, clusters or compensating defects. It doesn't show whether so much can be dissolved, or how much of it would be active in a real sample. In particular, one neutral dopant can't form a negative DX centre by taking another's electron.", "formula": "Ga27As26Ge", "nearest_dopants_apart_ang": 12.0, "vectors_ang": [[0.0, 8.502, 8.502], [8.502, 0.0, 8.502], [8.502, 8.502, 0.0]]}, "structure": {"method": "r²SCAN in VASP 6.6.1 (our patched build), on a k-mesh of 3×3×3, through Γ, with our own optimiser. PBEsol first relaxed 6 starts with no symmetry in a cell of 64 atoms: the dopant on its site, with its neighbours moved out or in, with a bond broken in either of two ways, and shaken. r²SCAN then relaxed the lowest few there, each with the symmetry that it nearly had, and the best once more with no symmetry and a bond stretched. The lowest, and up to three others that might be lower at this concentration, were then relaxed in this cell. A form with less symmetry is taken only if it's lower by about 0.03 eV. In r²SCAN, a dopant whose valence differs from the replaced atom's began with a moment, and unless one is given lost it, or was lower without it. A hybrid's own relaxation, which wasn't run, might trap a carrier that this leaves free.", "site": "As site, beside 4 Ga", "point_group": "-43m", "keeps_the_site's_symmetry": true, "dopant's_move_ang": 0.0, "bonds_ang": ["Ga 2.413", "Ga 2.413", "Ga 2.413", "Ga 2.413"], "the_replaced_atom's_bonds_ang": ["Ga 2.454", "Ga 2.454", "Ga 2.454", "Ga 2.454"], "atoms_near_the_dopant_ang": ["Ge 0.000 0.000 0.000", "Ga 1.393 1.393 -1.393", "Ga -1.393 -1.393 -1.393", "Ga 1.393 -1.393 1.393", "Ga -1.393 1.393 1.393", "As 2.833 2.833 -0.009", "As -2.833 -2.833 -0.009", "As 2.833 -0.009 2.833", "As 0.009 -2.833 2.833", "As -2.833 -0.009 -2.833", "As 0.009 2.833 -2.833", "As -0.009 2.833 2.833", "As -2.833 0.009 2.833", "As -2.833 2.833 0.009", "As -0.009 -2.833 -2.833", "As 2.833 0.009 -2.833", "As 2.833 -2.833 0.009"]}, "lattice_strain": {"method": "r²SCAN in VASP 6.6.1 (our patched build): the doped cell's stress, less the undoped cell's and corrected for the plane waves' cutoff and the forces left on its atoms, over the host's stiffness. This is the strain that would free the cell, to first order, averaged over the dopant's orientations. It includes the free carriers' own effect. The bands below are at the undoped lattice, and the gap's further change is the undoped host's under this strain, in r²SCAN.", "known_error": "Against measured lattices, for 17 dopants in Si, Ge, diamond, GaAs, GaSb and two oxides, the median error in the strain over the dopants' density was 0.25 Å³, or 9%, with every sign right, which passed our check. In those oxides, Nb's in SrTiO₃ was 1% too large, and Sn's in In₂O₃ 37% too small. It has no layered host.", "mean_linear_strain_percent": 0.027, "linear_strain_over_the_dopants'_density_ang3": 0.33, "gap's_further_change_eV": -0.007}, "bands": {"method": "Each method is a self-consistent run in VASP 6.6.1 (our patched build) on the structure above, with a Gaussian smearing of 0.08 eV and no spin–orbit coupling. Our own script unfolds its orbitals by projecting them on the host's Bloch states. A doped cell's band edge is where most of the weight of the host's edge state has gone, so the dopant's own states may lie in the gap beyond it. Where the dopant splits degenerate states, an edge or valley is the mean of those that fold onto one k-point of the cell. Changes are from the same cell with no dopant, and an edge's own shift is against the mean potential at the cores of the host's atoms beyond the dopant's neighbours. A share on an atom is that of the weight within all the atoms' spheres. Carriers count as free where over half of their orbital (or 35%, if that gives a whole number of them) lies on the host's few states nearest the edge, or nearly all on its nearest dozen, and the edge itself holds some. Two filled orbitals that share one such state evenly count as one. The plane waves reach 430 eV, with the PAW files As_GW, Ga_d_GW and Ge_d_GW. The undoped host's Fermi surface for that many carriers comes from fine k-meshes of its primitive cell, in the same method, at 0 K, and gives the rigid bands' values. The unfolded band's shift and slope at 4 pairs of k-points then give the values with the dopant, and those with the same carriers in a uniform background in its place. Those points lie away from the array's Bragg planes, on HSE06's surface for the nearest of 0.5, 1, 2 or 3 carriers in the cell. An ordered array also slows an orbital just by mixing in the host's states that it folds nearby, as a random alloy wouldn't. So the slope is divided by that which the same mixture of up to 14 of the nearest would have in the rigid bands. The Fermi level and the edges keep the array's repulsion between those states, except among nearly level ones, whose mean is taken. The optical mass is ne²/ε₀ωp², with ωp unscreened, so a measured plasma edge lies lower by about √ε∞. It has no enhancement by phonons. None of these functionals has the carriers' dynamical screening, which narrows a real doped crystal's gap, and only the hybrid has part of their exchange. The absorption edge is the lowest vertical transition that the carriers don't block, whether or not it's allowed, with no excitons or band tails. The band that holds no carriers is taken to shift as its edge does. The array folds host states near the valence edge onto each other, and the dopant's self-consistent potential mixes them. The scattering potential is the root-mean-square matrix element between those that first become nearly level, about 0.34 eV from the edge and 0.64 Å⁻¹ apart, times the cell's volume. Where a second band is nearly level at the same wavevector, the mean includes the element with it too, which may be zero by symmetry. In the Born approximation the rate of scattering between them goes as its square. It isn't a mobility, and says nothing of scattering between other states. It's left out where the dopant mixes them strongly with further levels.", "known_error": "The masses missed our check against measured plasma energies: for 10 pairs of host and dopant, HSE06's median error was 32%, and the meta-GGAs' 19 to 34%. In HSE06, Mo in In₂O₃ got no mass, and counts as a miss. P in Ge was within 1%, Sn in In₂O₃ about 10% too light, C in GaAs 45% too heavy, and Nb in SrTiO₃ 65% too light. Two labs' masses for Al in ZnO themselves differ by a factor of 1.8. The rise of the absorption edge, or of the Fermi level over the valence edge, missed our check: for 10 donors in oxides and GaN, HSE06's was always above the measured one, by a median of 0.24 eV, or 82%, and the meta-GGAs' by 0.23 to 0.29 eV. It had the right order in 39 of the 41 pairs of one lab's samples that differ by over 0.05 eV. The gap's narrowing by carriers missed our check: for Si in β-Ga₂O₃ and Zn in GaAs, HSE06 gave only about 12% of that inferred from measurements, and the meta-GGAs about 5%. In our tests on F in ZnO and Al in Si, a cutoff of 620 eV with finer grids moved the meta-GGAs' change of gap, Fermi level and mass by at most 1%. For Al in 54 atoms of Si, a finer k-mesh moved HSE06's by 3%, 1% and under 1%. The array's shape matters. For 147 dopants in two shapes of cell, scaled to one concentration, r²SCAN's change of gap differed by a median of 0.012 eV (28% of it), and for one in ten by over 0.04 eV, or more than its own size. Between two shapes of cell, for 120 donors and acceptors in r²SCAN, the dopant's effect on the Fermi level differed by a median of 0.006 eV (2% of its depth), and for one in ten by over 0.04 eV (9%). Its effect on the mass differed by under 4% of the mass for nine in ten. ", "HSE06, a screened hybrid": {"k_mesh": "2×2×2, through Γ", "spin": "It was run without spin.", "outcome": "Each dopant gives 1 free hole to the host's valence band, or 8.1×10²⁰ cm⁻³.", "undoped_gap_eV": 1.318, "gap_change_eV": -0.121, "conduction_edge": {"shift_eV": 0.075, "weight_kept_percent": 96, "on_the_dopant_percent": 0.8}, "valence_edge": {"shift_eV": 0.196, "weight_kept_percent": 90, "on_the_dopant_percent": 8.8, "split_between": [{"shift_eV": -0.556, "weight_percent": 10}, {"shift_eV": 0.196, "weight_percent": 90}]}, "next_valleys": [{"band": "conduction", "at": "L", "from_the_edge_when_undoped_eV": 0.405, "change_eV": -0.016}], "free_holes": {"with_the_dopant": {"fermi_level_below_the_valence_edge_eV": 0.263, "fermi_level_below_the_conduction_edge_eV": 1.46, "absorption_edge's_rise_eV": 0.345, "optical_mass_in_electron_masses": 0.395, "unscreened_plasma_energy_eV": 1.69}, "undoped_in_a_uniform_background": {"gap_change_eV": -0.024, "fermi_level_below_the_valence_edge_eV": 0.264, "absorption_edge's_rise_eV": 0.442, "optical_mass_in_electron_masses": 0.399, "unscreened_plasma_energy_eV": 1.68}, "undoped_with_rigid_bands": {"fermi_level_below_the_valence_edge_eV": 0.255, "absorption_edge's_rise_eV": 0.458, "optical_mass_in_electron_masses": 0.402, "unscreened_plasma_energy_eV": 1.67, "states_at_the_fermi_level_per_eV_cm3": 5e+21}}, "band_at_the_fermi_surface": {"slope_over_the_undoped_band's": 1.02, "at_each_pair_of_k_points": [1.01, 1.02, 1.02, 1.02], "with_only_the_seven_nearest_put_down_to_the_array": 1.0, "with_the_array's_own_slowing": 0.92, "weight_kept_percent": 86, "on_the_dopant_percent": 9.3, "mostly_in_its_shell": "p", "on_the_replaced_atom_when_undoped_percent": 2.7}, "scattering_potential_for_holes_eV_ang3": 60.0}, "r²SCAN, a meta-GGA": {"k_mesh": "6×6×6, through Γ", "spin": "It was run without spin.", "outcome": "Each dopant gives 1 free hole to the host's valence band, or 8.1×10²⁰ cm⁻³.", "gap_change_eV": -0.082, "conduction_edge": {"shift_eV": 0.074, "weight_kept_percent": 96, "on_the_dopant_percent": 0.8}, "valence_edge": {"shift_eV": 0.157, "weight_kept_percent": 90, "on_the_dopant_percent": 8.5, "split_between": [{"shift_eV": -0.552, "weight_percent": 9}, {"shift_eV": 0.157, "weight_percent": 90}]}, "next_valleys": [{"band": "conduction", "at": "L", "from_the_edge_when_undoped_eV": 0.41, "change_eV": -0.015}], "free_holes": {"with_the_dopant": {"fermi_level_below_the_valence_edge_eV": 0.25, "fermi_level_below_the_conduction_edge_eV": 1.093, "absorption_edge's_rise_eV": 0.373, "optical_mass_in_electron_masses": 0.405, "unscreened_plasma_energy_eV": 1.67}, "undoped_in_a_uniform_background": {"gap_change_eV": 0.007, "fermi_level_below_the_valence_edge_eV": 0.251, "absorption_edge's_rise_eV": 0.463, "optical_mass_in_electron_masses": 0.409, "unscreened_plasma_energy_eV": 1.66}, "undoped_with_rigid_bands": {"fermi_level_below_the_valence_edge_eV": 0.251, "absorption_edge's_rise_eV": 0.456, "optical_mass_in_electron_masses": 0.407, "unscreened_plasma_energy_eV": 1.66, "states_at_the_fermi_level_per_eV_cm3": 5.1e+21}, "rigid_bands'_change_with_spin_orbit_coupling": {"fermi_level's_depth_eV": 0.097, "optical_mass_percent": 24}}, "band_at_the_fermi_surface": {"slope_over_the_undoped_band's": 1.01, "at_each_pair_of_k_points": [0.99, 1.01, 1.01, 1.01], "with_only_the_seven_nearest_put_down_to_the_array": 0.98, "with_the_array's_own_slowing": 0.91, "weight_kept_percent": 87, "on_the_dopant_percent": 9.0, "mostly_in_its_shell": "p", "on_the_replaced_atom_when_undoped_percent": 2.7}, "scattering_potential_for_holes_eV_ang3": 57.0}, "TASK, a meta-GGA made for band gaps": {"k_mesh": "6×6×6, through Γ", "spin": "It was run without spin.", "outcome": "Each dopant gives 1 free hole to the host's valence band, or 8.1×10²⁰ cm⁻³.", "gap_change_eV": -0.1, "conduction_edge": {"shift_eV": 0.077, "weight_kept_percent": 95, "on_the_dopant_percent": 0.6}, "valence_edge": {"shift_eV": 0.177, "weight_kept_percent": 90, "on_the_dopant_percent": 9.0, "split_between": [{"shift_eV": -0.577, "weight_percent": 9}, {"shift_eV": 0.177, "weight_percent": 90}]}, "next_valleys": [{"band": "conduction", "at": "L", "from_the_edge_when_undoped_eV": 0.337, "change_eV": -0.011}], "free_holes": {"with_the_dopant": {"fermi_level_below_the_valence_edge_eV": 0.26, "fermi_level_below_the_conduction_edge_eV": 1.703, "absorption_edge's_rise_eV": 0.353, "optical_mass_in_electron_masses": 0.397, "unscreened_plasma_energy_eV": 1.68}, "undoped_in_a_uniform_background": {"gap_change_eV": 0.009, "fermi_level_below_the_valence_edge_eV": 0.263, "absorption_edge's_rise_eV": 0.465, "optical_mass_in_electron_masses": 0.401, "unscreened_plasma_energy_eV": 1.67}, "undoped_with_rigid_bands": {"fermi_level_below_the_valence_edge_eV": 0.263, "absorption_edge's_rise_eV": 0.456, "optical_mass_in_electron_masses": 0.399, "unscreened_plasma_energy_eV": 1.68, "states_at_the_fermi_level_per_eV_cm3": 4.9e+21}}, "band_at_the_fermi_surface": {"slope_over_the_undoped_band's": 1.0, "at_each_pair_of_k_points": [0.99, 1.01, 1.01, 1.01], "with_only_the_seven_nearest_put_down_to_the_array": 0.98, "with_the_array's_own_slowing": 0.9, "weight_kept_percent": 86, "on_the_dopant_percent": 9.6, "mostly_in_its_shell": "p", "on_the_replaced_atom_when_undoped_percent": 2.7}, "scattering_potential_for_holes_eV_ang3": 57.0}, "LAK, a meta-GGA made for gaps and bonding": {"k_mesh": "6×6×6, through Γ", "spin": "It was run without spin.", "outcome": "Each dopant gives 1 free hole to the host's valence band, or 8.1×10²⁰ cm⁻³.", "gap_change_eV": -0.106, "conduction_edge": {"shift_eV": 0.067, "weight_kept_percent": 95, "on_the_dopant_percent": 0.6}, "valence_edge": {"shift_eV": 0.172, "weight_kept_percent": 89, "on_the_dopant_percent": 9.3, "split_between": [{"shift_eV": -0.526, "weight_percent": 10}, {"shift_eV": 0.172, "weight_percent": 89}]}, "next_valleys": [{"band": "conduction", "at": "L", "from_the_edge_when_undoped_eV": 0.272, "change_eV": -0.007}], "free_holes": {"with_the_dopant": {"fermi_level_below_the_valence_edge_eV": 0.244, "fermi_level_below_the_conduction_edge_eV": 1.551, "absorption_edge's_rise_eV": 0.329, "optical_mass_in_electron_masses": 0.424, "unscreened_plasma_energy_eV": 1.63}, "undoped_in_a_uniform_background": {"gap_change_eV": 0.0, "fermi_level_below_the_valence_edge_eV": 0.246, "absorption_edge's_rise_eV": 0.436, "optical_mass_in_electron_masses": 0.427, "unscreened_plasma_energy_eV": 1.62}, "undoped_with_rigid_bands": {"fermi_level_below_the_valence_edge_eV": 0.247, "absorption_edge's_rise_eV": 0.437, "optical_mass_in_electron_masses": 0.425, "unscreened_plasma_energy_eV": 1.62, "states_at_the_fermi_level_per_eV_cm3": 5.2e+21}}, "band_at_the_fermi_surface": {"slope_over_the_undoped_band's": 1.0, "at_each_pair_of_k_points": [0.99, 1.01, 1.01, 1.01], "with_only_the_seven_nearest_put_down_to_the_array": 0.98, "with_the_array's_own_slowing": 0.89, "weight_kept_percent": 85, "on_the_dopant_percent": 10.0, "mostly_in_its_shell": "p", "on_the_replaced_atom_when_undoped_percent": 2.6}, "scattering_potential_for_holes_eV_ang3": 56.0}, "agreement": "The methods agree on the number of free carriers. At the undoped lattice the gap narrows in HSE06, r²SCAN, TASK and LAK. Against the rigid bands', the optical mass changes by no more than 8% in HSE06, r²SCAN, TASK and LAK."}, "repeat_in_a_second_code": {"method": "This case was drawn to be run in PBEsol in both VASP and Quantum ESPRESSO 7.5 (PseudoDojo's norm-conserving potentials, at 90 Ry), on the same structure and k-points. That tests the programs and potentials, and not the functional or our unfolding, since both take VASP's weights. Nor are these strains predictions, as the atoms aren't at rest in PBEsol.", "gap_change_eV": {"VASP": -0.066, "Quantum ESPRESSO": -0.064, "difference_percent": 3}, "valence_band's_slope_over_the_undoped_one's": {"VASP": 1.007, "Quantum ESPRESSO": 1.008, "difference_percent": 0}, "scattering_potential_for_holes_eV_ang3": {"VASP": 58, "Quantum ESPRESSO": 57, "difference_percent": -2}, "linear_strain_over_the_dopants'_density_ang3": {"VASP": 0.22, "Quantum ESPRESSO": 0.25, "difference_percent": 14}}, "run_times": ["PBEsol bands of the doped cell in Quantum ESPRESSO (54 atoms): 3,887 s on 32 vCPUs (AMD EPYC).", "PBEsol bands of the undoped cell in Quantum ESPRESSO (54 atoms): 2,302 s on 32 vCPUs (AMD EPYC)."]}